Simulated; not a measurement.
{"formula": "Ag5Zn2Ga4", "space_group": "C2/m", "property": "optical response and colour of a metal", "method": {"name": "r²SCAN", "program": "dft", "known_error": "In our tests on 21 metals, its reflectance near 633 nm missed the measured one by 4 percentage points in the median, but by 19 to 28 in copper, TiN and AuAl₂, and in an earlier test by 38 in VN."}, "notes": ["The spectrum is that of independent particles, without local fields or spin–orbit coupling. The free electrons' damping isn't calculated, but taken as 0.1 eV. The transitions between bands are smeared by 0.1 eV, and their lifetimes, which would smooth peaks and dips, are left out.", "A reflectance is a flat surface's at normal incidence, and the colour is that of its mirror reflection in daylight. They and ε are means over polarisations. The film is free-standing and has that mean ε, and the sunlight is AM1.5G. The sphere is far smaller than the wavelength, and a value for a range is a mean over photon energy.", "r²SCAN puts the filled d bands of Ag too high, so any transitions from them begin too low, in a true metal by some tenths of an eV.", "The lowest plasmon is taken as the first energy at which ε₁ rises through zero with an ε₂ under 2, or under 5 if that zero is sharp. The strongest peak of energy loss can lie far higher. Over 8 eV ε₁ often grazes zero, so the plasmon can be many eV wide, and another zero could have counted. Its energy hasn't been tested against measurement."], "values": {"unscreened_plasma_energy_of_free_electrons_eV": 5.83, "least_unscreened_plasma_energy_over_polarisations_eV": 5.31, "polarisation_of_plasmon_and_onset": "in the direction in which the crystal conducts best", "lowest_plasmon_eV": 11.88, "interband_onset_eV": null, "reflectance_percent": {"450 nm": 76, "550 nm": 74, "633 nm": 73, "650 nm": 72}, "permittivity_at_633_nm": {"ε1": -18, "ε2": 28}, "interband_ε2": {"0.5 eV": 129, "0.75 eV": 80, "1 eV": 58, "1.25 eV": 41, "1.5 eV": 35, "2 eV": 26, "3 eV": 9.9, "5 eV": 3.5}, "plasmonic_quality_−ε1/ε2_at_633_nm": 0.66, "colour_CIELAB": {"L*": 89, "a*": 0, "b*": -2, "C*": 2}, "sunlight_absorbed_by_an_opaque_piece_percent": 24, "daylight_through_a_10_nm_film_percent": 15, "width_of_hyperbolic_range_eV": 0.0, "absorption_of_a_small_sphere_in_water_um2_per_um3": {"400 to 700 nm": 9.1, "700 to 1350 nm": 2.9}, "mean_interband_ε2_from_800_to_2500_nm": 63}, "structure": {"cell": {"a": 18.629, "b": 3.051, "c": 6.521, "beta": 94.21}, "sites": [["Ag", "2a", 0, 0, 0], ["Ag", "4i", 0.3175, 0, 0.5218], ["Ag", "4i", 0.3677, 0, 0.9715], ["Zn", "4i", 0.0855, 0, 0.6824], ["Ga", "4i", 0.2289, 0, 0.8273], ["Ga", "4i", 0.4569, 0, 0.6613]], "relaxed_in": "r²SCAN", "starting_structure": "a calculated one from the Alexandria database"}, "ground_state": {"method": "r²SCAN", "program": "dft", "energy_above_hull_meV_per_atom": 54, "magnetic_order": "none"}, "notes_on_the_results": {"notes": ["The free electrons' plasma energy is 5.83 eV (6.2 at 11° from c, 5.9 along b and 5.3 at 15° from a). The plasmon is given for light polarised in the direction in which the crystal conducts best. With the transitions between bands, the lowest plasmon lies at 11.88 eV, where that polarisation's ε₁ rises through zero and ε₂, with the free electrons' part, is 1.1.", "For light polarised in the direction in which the crystal conducts best, the ε₂ of the transitions between bands is already over 1 at 0.3 eV, the lowest energy that is looked at, so no onset is given. A clear window, in which it stays under 1 just above the plasmon, is looked for only where the plasmon lies under 5 eV.", "At 633 nm, by axis, ε is −26 + 23i along b, −22 + 31i at 41° from c and −7.0 + 29i at 37° from a. Depending on the polarisation, the reflectance runs from 64 to 79%, a contrast of 15 points.", "The absorption of a small sphere of it in water has no strong, clear peak between 0.5 and 5 eV, but rises to 153 μm² per μm³ by 5 eV. The sphere's plasmon needs ε₁ near −3.5 and a small ε₂."]}, "run_times": {"this_property": ["r²SCAN single point with independent-particle optics (11 atoms, 360 k-points, 180-point k-mesh for the optics, 143 bands, k·p interpolation between the k-points): 50 s on 16 vCPUs (AMD EPYC)."]}}